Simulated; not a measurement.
{"formula": "Hf2RhCu3", "space_group": "P4mm", "property": "orbital make-up of the electronic states", "method": {"name": "r²SCAN, with Löwdin's projections of the states", "program": "our DFT code", "known_error": "In our tests on 61 crystals, our DFT code and VASP agreed within 0.05 eV on a centre and 1 point on a share nine times in ten, but another choice of orbitals often changes a share by 10 to 60% of itself, and typically moves a centre by 0.1 eV, or by 0.3 for an early metal's d and 0.7 for a metal's p."}, "notes": ["Our DFT code projects the states on free atoms' orbitals, made orthogonal by Löwdin's method, and our own script averages over energy, so counts and shares are approximate.", "A shell's centre is the mean energy of the middle 80% of its filled states, over all its element's atoms, and its marks are the means around their 10% and 90% points. Its count includes its share of the bonds, so a formally empty shell has one too.", "Energies are from the Fermi level, and states are counted down to −12 eV, or −17 for Hf 5d. A shell may have gaps between its marks, so its centre is a mean and needn't be a level. Weight in a distant band can pull a mark far out, and the centre too.", "Densities of states are of both spins, and are converged to about 5%, except beside narrow peaks and in dips. Those at the Fermi level are averaged over about 0.1 eV, so beside a steep edge they take in its tail.", "The rest of the states lies in shells that aren't named, such as most elements' outer s, or in no orbital, as between the atoms. Most metals' empty p shells aren't projected on, so their neighbours' counts and shares take in part of that weight.", "These states are calculated without spin–orbit coupling, which would split Hf 5d."], "values": {"filled_shells": {"Hf 5d": {"electrons_per_atom": 3.2, "centre_eV": -2.89, "lower_mark_eV": -5.2, "upper_mark_eV": -0.7}, "Rh 4d": {"electrons_per_atom": 8.4, "centre_eV": -2.86, "lower_mark_eV": -4.7, "upper_mark_eV": -1.3}, "Cu 3d": {"electrons_per_atom": 9.6, "centre_eV": -3.66, "lower_mark_eV": -4.6, "upper_mark_eV": -2.6}}, "states_at_the_fermi_level_per_eV_per_atom": 0.41, "mean_states_per_eV_per_atom_in_ranges_from_the_fermi_level": {"−1.5 to 0 eV": 0.45, "−0.3 to 0 eV": 0.4, "0 to 0.3 eV": 0.56, "0 to 1.5 eV": 0.45}, "shares_at_the_fermi_level_percent": {"Hf 5d": 53, "Rh 4d": 19, "Cu 3d": 9, "the rest": 19}, "states_at_the_fermi_level_per_eV_per_atom_of_its_element": {"Hf 5d": 0.65, "Rh 4d": 0.46, "Cu 3d": 0.074}}, "structure": {"cell": {"a": 3.323, "c": 8.265}, "sites": [["Hf", "1a", 0, 0, 0], ["Hf", "1b", 0.5, 0.5, 0.4973], ["Rh", "1a", 0, 0, 0.333], ["Cu", "1a", 0, 0, 0.6787], ["Cu", "1b", 0.5, 0.5, 0.1615], ["Cu", "1b", 0.5, 0.5, 0.8283]], "relaxed_in": "r²SCAN", "starting_structure": "a calculated one from the Open Quantum Materials Database"}, "ground_state": {"method": "r²SCAN", "program": "our DFT code", "energy_above_hull_meV_per_atom": 62, "magnetic_order": "none"}, "notes_on_the_results": {"notes": ["Within 1.5 eV of the Fermi level the density of states, per eV and atom and averaged over about 0.1 eV, is highest (1.11) at the upper end of that range. Within 1.5 eV of the Fermi level it is lowest (0.16) at the lower end of that range."]}, "run_times": {"this_property": ["Our DFT code, r²SCAN single point with density of states (6 atoms, 605 k-points, 3,200-point k-mesh for the density of states): 76 s on 4 vCPUs (AMD EPYC)."]}}